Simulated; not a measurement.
{"formula": "Cs2VTe2Se", "space_group": "C2/m", "property": "altermagnetism and spin splitting", "method": {"name": "r²SCAN+rVV10", "program": "dft", "known_error": "Its classing of a given order agreed with a second analysis for all 137 antiferromagnets in our tests, so it is as sure as the calculated order and structure."}, "notes": ["The values leave out spin–orbit coupling.", "The remaining notes are on the crystal's structure and ground state.", "Without a U, the gap in r²SCAN+rVV10 of a compound with moments on an open d shell can be several times too narrow.", "r²SCAN+rVV10 can choose the wrong magnetic order, or give one to a crystal that really has none."], "structure": {"cell": {"a": 14.883, "b": 7.695, "c": 10.801, "beta": 126.41}, "sites": [["Cs", "4i", 0.0844, 0, 0.3457], ["Cs", "4i", 0.2773, 0, 0.1732], ["V", "4i", 0.4037, 0, 0.846], ["Te", "4i", 0.2083, 0, 0.7687], ["Te", "4i", 0.4047, 0, 0.6156], ["Se", "4g", 0, 0.2536, 0]], "relaxed_in": "r²SCAN+rVV10", "starting_structure": "a calculated one from the Open Quantum Materials Database"}, "values": {"is_altermagnet": false, "largest_spin_moment_within_a_sphere_μB": 0.5}, "ground_state": {"method": "r²SCAN+rVV10", "program": "dft", "energy_above_hull_meV_per_atom": 37, "magnetic_order": "antiferromagnetic"}, "notes_on_the_results": {"notes": ["In the calculated order, spins are opposed in all of the V–V pairs at 2.82 Å. The real crystal's pattern can be another.", "It isn't an altermagnet, since a translation takes one spin's atoms to the other's, which makes the two spins' bands the same at every k-point. None of the orders that were searched is one."]}}